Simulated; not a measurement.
{"material": "amorphous Ti₄₃Te₅₇ oxide", "family": "optical oxide films and glasses", "design": {"base": "Te", "second": "Ti", "second_percent": 43, "third": null, "third_percent": 0, "fourth": null, "fourth_percent": 0}, "nominal_atomic_percent": {"O": 66.67, "Te": 19.0, "Ti": 14.33}, "method": "One cell of this glass, which learned potentials quenched from the melt and DFT then relaxed. One cell's values scatter about the glass's. Springs kept the hot anions from pairing. So fast a quench leaves more disorder than a real glass has, and the composition may really crystallise or unmix. VASP then calculated the cells in r²SCAN+rVV10 at one k-point, without spin. A cell counts as relaxed if no force is over 0.15 eV/Å. A learned potential proposes how the ions follow a strain or a field, and directions in which it slides are pinned. That can leave one cell's modulus a fifth too high. The moduli are Voigt's averages, an upper bound. Neighbours are counted within 1.32 times the cation's usual distance to its three nearest anions, and their means are over the cations. The mean bond length averages each kind of bond's median. The formation energy is from the elements' crystals and molecules, whose runs had their own cutoff and k-meshes, with no correction. The electrons' responses are plain r²SCAN's. The spectrum is of independent electrons on a finer mesh, with the empty bands raised by HSE06's shift. Tauc's line is fitted where α is 30,000 to 200,000 per cm, and no gap is given where it ends well below the cells' lowest transitions. The index is at 633 nm, from ε∞ in a finite field, with that spectrum's dispersion.", "check_against_measurements": {"summary": "Against measurements on dense films and bulk glasses of oxides and oxynitrides, this method's mean error, and its root-mean-square error in a change, were: density 1% low and 5% (45 cases); Young's modulus 18% low and 21% (29 cases); index 1% high and 3% (34 cases); dielectric constant κ 3% low and 37% (76 cases); Tauc gap 13% low and 23% (31 cases, and 1 with no value). Over amorphous materials of all sorts, they were 1% high and 2% for 50 bond lengths, and 1% high and 13% for 53 coordination numbers. No formation energy or thermal conductivity was compared.", "properties": {"density": {"bar": "met", "least_change_taken_as_resolved": "12%"}, "Young's modulus": {"bar": "missed, with an error in a change of 21% (23% among films), against a bar of 11% and 64% for predicting no change", "least_change_taken_as_resolved": "26%"}, "refractive index": {"bar": "missed, with an error in a change of 4.1% among films, against a bar of 3.5% and 19% for predicting no change", "least_change_taken_as_resolved": "7%"}, "dielectric constant κ": {"bar": "missed, with an error in a change of 37% (45% among films), against a bar of 15% and 90% for predicting no change", "least_change_taken_as_resolved": "57%"}, "Tauc gap": {"bar": "missed, with an error in a change of 23%, against a bar of 9% and 39% for predicting no change", "least_change_taken_as_resolved": "26%"}, "mean bond length": {"bar": "missed, with an error in a change of 2.7% among films, against a bar of 2% and 22% for predicting no change", "least_change_taken_as_resolved": "4%"}, "mean coordination number": {"bar": "missed, with an error in a change of 13% (15% among films), against a bar of 10% and 69% for predicting no change", "least_change_taken_as_resolved": "17%"}}}, "atoms_in_the_cell": {"O": 68, "Te": 19, "Ti": 15}, "density_g_per_cm3": 4.908, "youngs_modulus_gpa": 69.912, "mean_coordination": 4.765, "mean_bond_length_angstrom": 1.951, "formation_energy_ev_per_atom": -2.049, "static_dielectric_constant": 28.682, "refractive_index": 2.288, "tauc_gap_ev": 3.247, "bulk_modulus_gpa": 48.457, "shear_modulus_gpa": 27.753, "electronic_dielectric_constant": 4.897, "hse06_gap_between_levels_at_gamma_ev": 3.381, "failures": [], "structure_from_the_learned_potential": {"cubic_cell_side_angstrom": 11.171, "positions_angstrom": {"O": [[8.965, 5.145, 10.878], [1.755, 2.23, 5.571], [7.38, 4.503, 8.95], [2.078, 1.416, 1.869], [10.938, 4.396, 7.576], [9.379, 2.371, 9.006], [0.437, 2.069, 0.021], [7.071, 7.004, 7.734], [2.832, 0.803, 10.45], [3.683, 6.221, 3.375], [0.931, 6.407, 2.419], [3.911, 11.137, 6.369], [4.298, 8.967, 3.911], [5.489, 4.226, 1.786], [4.03, 2.244, 4.062], [3.021, 8.561, 6.886], [7.945, 0.177, 10.268], [6.238, 7.772, 2.827], [7.47, 7.834, 5.362], [4.779, 3.06, 10.308], [4.342, 4.266, 5.366], [10.551, 1.611, 6.662], [5.718, 9.392, 7.316], [4.796, 4.938, 8.409], [7.301, 10.345, 1.481], [9.484, 8.49, 6.583], [0.528, 10.443, 2.696], [4.625, 2.313, 7.676], [11.137, 6.43, 5.527], [3.491, 9.071, 9.758], [9.314, 10.745, 4.476], [5.821, 1.377, 5.527], [4.279, 0.134, 2.573], [10.896, 2.261, 2.793], [5.939, 9.254, 10.287], [10.685, 11.11, 9.411], [2.473, 0.024, 4.282], [6.235, 10.626, 3.941], [8.357, 2.167, 5.092], [8.941, 2.558, 0.469], [8.265, 9.234, 8.743], [8.715, 5.654, 5.956], [8.152, 1.34, 2.852], [4.592, 0.185, 8.881], [10.998, 4.272, 1.135], [2.602, 4.18, 0.943], [3.002, 6.974, 0.748], [10.77, 8.435, 1.164], [2.086, 1.273, 7.932], [8.832, 6.834, 3.312], [2.783, 9.819, 0.964], [10.369, 3.645, 4.86], [5.018, 6.951, 6.025], [7.442, 10.775, 6.471], [9.821, 0.041, 0.923], [10.659, 8.415, 4.064], [2.598, 6.576, 9.266], [0.947, 10.567, 6.325], [2.49, 3.726, 9.245], [2.125, 4.963, 6.138], [1.897, 4.043, 3.299], [6.929, 1.631, 8.15], [8.347, 4.221, 2.888], [7.369, 7.1, 10.459], [6.372, 5.66, 4.17], [0.432, 6.422, 10.79], [6.328, 1.664, 0.785], [6.58, 4.045, 6.431]], "Te": [[8.355, 6.097, 9.218], [4.611, 7.886, 7.697], [4.206, 10.557, 10.743], [7.393, 5.877, 2.529], [3.718, 4.956, 10.006], [10.029, 9.543, 2.693], [10.184, 3.56, 10.601], [9.567, 3.336, 6.529], [2.457, 10.525, 7.517], [7.754, 9.197, 10.609], [0.835, 5.899, 7.075], [5.627, 9.664, 2.361], [1.952, 7.828, 10.608], [0.274, 0.162, 11.135], [0.491, 0.873, 5.168], [5.762, 3.234, 4.716], [10.6, 6.434, 1.257], [8.889, 0.603, 8.628], [4.762, 2.686, 1.093]], "Ti": [[2.633, 3.654, 4.912], [6.013, 3.506, 8.13], [5.697, 0.477, 7.345], [4.885, 7.297, 4.148], [4.283, 0.418, 4.449], [3.285, 1.985, 9.018], [8.033, 1.032, 1.025], [2.335, 10.903, 2.411], [7.024, 6.134, 6.041], [9.552, 7.357, 5.133], [9.272, 2.814, 3.465], [7.738, 8.904, 6.959], [7.802, 0.383, 4.703], [1.116, 2.979, 1.841], [2.55, 5.658, 2.091]]}}, "structure_relaxed_by_dft": {"cubic_cell_side_angstrom": 11.27, "positions_angstrom": {"O": [[9.072, 5.127, 10.867], [1.723, 2.243, 5.55], [7.372, 4.594, 8.999], [2.079, 1.416, 1.893], [11.033, 4.353, 7.578], [9.338, 2.439, 9.132], [0.425, 2.046, 0.087], [7.137, 7.09, 7.794], [2.836, 0.769, 10.458], [3.768, 6.233, 3.364], [0.915, 6.374, 2.458], [3.978, 11.251, 6.394], [4.28, 9.019, 3.89], [5.537, 4.216, 1.758], [4.052, 2.271, 4.115], [3.09, 8.683, 6.954], [7.983, 0.197, 10.38], [6.332, 7.907, 2.907], [7.563, 7.927, 5.43], [4.818, 3.056, 10.388], [4.356, 4.299, 5.407], [10.659, 1.622, 6.683], [5.769, 9.456, 7.393], [4.802, 4.958, 8.48], [7.403, 10.461, 1.567], [9.545, 8.605, 6.675], [0.552, 10.489, 2.699], [4.659, 2.357, 7.724], [11.208, 6.533, 5.683], [3.535, 9.138, 9.865], [9.323, 10.809, 4.502], [5.877, 1.434, 5.552], [4.302, 0.142, 2.606], [11.007, 2.3, 2.86], [6.021, 9.286, 10.501], [10.708, 0.048, 9.54], [2.486, 0.049, 4.311], [6.252, 10.734, 3.991], [8.473, 2.172, 5.128], [9.045, 2.564, 0.497], [8.289, 9.371, 8.818], [8.772, 5.738, 6.031], [8.22, 1.398, 2.885], [4.625, 0.168, 8.905], [11.072, 4.268, 1.136], [2.582, 4.224, 0.964], [3.009, 7.039, 0.799], [10.904, 8.434, 1.252], [2.164, 1.302, 7.931], [8.935, 6.908, 3.374], [2.835, 9.955, 0.955], [10.41, 3.714, 4.888], [5.078, 7.067, 6.045], [7.453, 10.895, 6.512], [9.907, 0.025, 0.957], [10.74, 8.515, 4.161], [2.651, 6.614, 9.401], [1.023, 10.677, 6.4], [2.52, 3.742, 9.324], [2.082, 4.989, 6.106], [1.933, 4.052, 3.315], [6.946, 1.659, 8.21], [8.425, 4.296, 2.937], [7.601, 7.18, 10.533], [6.454, 5.749, 4.22], [0.467, 6.465, 10.932], [6.408, 1.667, 0.808], [6.612, 4.078, 6.464]], "Te": [[8.446, 6.109, 9.251], [4.662, 7.954, 7.728], [4.202, 10.657, 10.81], [7.499, 5.961, 2.611], [3.759, 4.963, 10.071], [10.163, 9.577, 2.72], [10.27, 3.555, 10.695], [9.649, 3.297, 6.541], [2.547, 10.639, 7.571], [7.839, 9.264, 10.675], [0.83, 5.855, 7.145], [5.739, 9.772, 2.389], [2.001, 7.862, 10.724], [0.243, 0.161, 11.249], [0.522, 0.834, 5.216], [5.78, 3.278, 4.768], [10.718, 6.44, 1.274], [8.921, 0.664, 8.764], [4.836, 2.674, 1.068]], "Ti": [[2.647, 3.662, 4.928], [6.058, 3.529, 8.168], [5.741, 0.492, 7.383], [4.907, 7.394, 4.15], [4.302, 0.447, 4.462], [3.315, 2.008, 9.062], [8.119, 1.03, 1.055], [2.369, 11.004, 2.427], [7.09, 6.216, 6.098], [9.632, 7.459, 5.232], [9.363, 2.858, 3.476], [7.789, 9.017, 7.014], [7.858, 0.399, 4.731], [1.125, 2.996, 1.849], [2.572, 5.682, 2.123]]}}, "run_times": ["melt and quench on the learned potential PET-MAD-S 1.6, 4 runs (99 atoms): 5,686 to 6,747 s each on 4 vCPUs (Intel Xeon).", "r²SCAN+rVV10 relaxation in VASP, 6 runs (99 to 102 atoms): 461 to 3,851 s each on 16 vCPUs (AMD EPYC, Intel Xeon).", "r²SCAN response to a field in VASP, 4 runs (99 to 102 atoms): 1,067 to 1,799 s each on 16 vCPUs (Intel Xeon).", "r²SCAN+rVV10 force constants in VASP, 4 runs (99 to 102 atoms): 490 to 864 s each on 16 vCPUs (AMD EPYC, Intel Xeon).", "r²SCAN+rVV10 elastic constants in VASP, 6 runs (99 to 102 atoms): 972 to 2,303 s each on 16 vCPUs (AMD EPYC, Intel Xeon).", "HSE06 levels in VASP, 4 runs (99 to 102 atoms): 238 to 332 s each on 16 vCPUs (AMD EPYC, Intel Xeon).", "r²SCAN optical spectrum in VASP, 4 runs (99 to 102 atoms): 527 to 937 s each on 16 vCPUs (AMD EPYC, Intel Xeon).", "melt and quench on the learned potential PET-MAD-S 1.6 (with VASP's single points, to correct its pressure), 2 runs (102 atoms): 7,747 to 9,757 s each on 4 vCPUs (AMD EPYC)."]}